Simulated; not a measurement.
{"formula": "Cu2WO4", "space_group": "P-1", "property": "surface energy and band edges", "of": {"face": "(0 0 1)", "termination": "half a plane of Cu, with CuO at 0.76 Å beneath it as cut"}, "method": {"name": "r²SCAN on a slab, with HSE06 for the band edges that are marked so", "program": "dft", "known_error": "In our tests on ten faces, ionisation energies were on average 0.4 eV off in HSE06 and 0.8 in r²SCAN, and up to 1.1 and 1.7 too low (MgO), and seven faces' affinities 0.3 and 0.4 eV off on average, and up to 0.9 and 1.2; the surface energy is untested."}, "notes": ["The band edges are the crystal's own, and leave out the face's states in the gap.", "The cut leaves half of one plane on each side, and a face that ends in a whole plane can have very different values.", "The cut breaks 6.5 Cu–O (1.84 to 1.87 Å) bonds per nm², for the two new faces together.", "The slab is bare and stoichiometric. A learned potential (PET-OMat) chose its cut and starting positions, from which r²SCAN relaxed it, with its middle held. A reconstruction may have been missed.", "The values leave out spin–orbit coupling.", "The remaining notes are on the crystal's structure and ground state.", "r²SCAN binds monovalent Cu in oxides too weakly against divalent Cu and the metal, by about 0.1 eV for each Cu atom in our test against measurement. So it makes Cu₂O unstable against CuO and Cu, though the real one is stable.", "r²SCAN puts Cu's and Ag's filled d levels too high, so such a compound's gap is typically 0.8 to 1.5 eV too narrow, and can close."], "caution": "Some of these results are doubtful; see the notes after them.", "structure": {"cell": {"a": 5.861, "b": 7.891, "c": 8.141, "alpha": 110.18, "beta": 95.09, "gamma": 92.99}, "sites": [["Cu", "1a", 0, 0, 0], ["Cu", "1b", 0, 0, 0.5], ["Cu", "2i", 0.1282, 0.3616, 0.048], ["Cu", "2i", 0.1429, 0.2423, 0.3368], ["Cu", "2i", 0.2192, 0.7041, 0.4013], ["W", "2i", 0.3476, 0.6381, 0.7748], ["W", "2i", 0.4913, 0.0719, 0.82], ["O", "2i", 0.1342, 0.6644, 0.6026], ["O", "2i", 0.139, 0.5417, 0.8756], ["O", "2i", 0.2494, 0.0651, 0.6695], ["O", "2i", 0.28, 0.8216, 0.2472], ["O", "2i", 0.2921, 0.9226, 0.9488], ["O", "2i", 0.4196, 0.287, 0.0085], ["O", "2i", 0.4341, 0.1735, 0.2867], ["O", "2i", 0.4891, 0.4537, 0.6582]], "relaxed_in": "r²SCAN", "starting_structure": "a calculated one from the Materials Project", "slab": {"atoms": 168, "thickness_A": 22.8, "surface_cell": {"a": 7.89, "b": 11.72, "gamma": 87.0}}}, "values": {"surface_energy_J_per_m2": 0.34, "ionisation_energy_eV": 5.32, "electron_affinity_eV": 4.02, "ionisation_energy_hse06_eV": 6.05, "electron_affinity_hse06_eV": 3.71, "gap_at_face_eV": 1.1, "empty_surface_states_below_conduction_bottom_eV": 0.2, "tensile_surface_stress_averaged_over_directions_N_per_m": -1.6, "outer_atoms_move_out_from_slab_middle_A": {"Cu": -1.65}}, "ground_state": {"method": "r²SCAN", "program": "dft", "energy_above_hull_meV_per_atom": 54, "magnetic_order": "none"}, "notes_on_the_results": {"notes": ["Relaxing forms new Cu–O bonds of 1.79 Å in place of severed ones.", "It moves Cu atoms by up to 1.7 Å, so the values are of a face that has rearranged, and may no longer end as it was cut.", "The remaining notes are on the crystal's structure and ground state.", "The crystal's relaxation began in space group P1 with 28 atoms in the primitive cell, and ended within 0.03 Å of the higher symmetry of space group P-1.", "Learned potentials relaxed some other structures of this formula and put them higher, and DFT didn't calculate them, so one may still be lower."]}, "run_times": {"this_property": ["The learned potential PET-OMat, first guess at the structure, which DFT may not use (28 atoms): 16 s on 4 vCPUs (AMD EPYC).", "The learned potential PET-OMat, screening and relaxations of candidate slabs, 4 runs: from 5.9 min (at most 200 atoms, 1 face) to 22 min (at most 128 atoms, 15 faces) on 16 vCPUs (AMD EPYC), summing to 42 min.", "r²SCAN relaxation in a fixed cell, 6 runs (cell with vacuum): from 21 s (56 atoms, 6 k-points, 6 steps) to 2.9 min (168 atoms, 4 k-points, 6 steps) on 16 vCPUs (AMD EPYC), summing to 9.8 min.", "r²SCAN single point, 12 runs: from 11 s (28 atoms, 48 k-points) to 3.0 min (168 atoms, 6 k-points, cell with vacuum) on 16 vCPUs (AMD EPYC), summing to 11 min.", "r²SCAN single point with band energies, 4 runs: from 13 s (28 atoms, 48 k-points, bands at 1 k-point) to 3.7 min (168 atoms, 6 k-points, bands at 17 k-points, cell with vacuum) on 16 vCPUs (AMD EPYC), summing to 8.9 min.", "r²SCAN single point with band energies (28 atoms, 24 k-points, bands at 1 k-point): 25 s on 4 vCPUs (AMD EPYC).", "HSE06 single point with band energies (28 atoms, 48 k-points, bands at 4 k-points): 60 s on 32 vCPUs (AMD EPYC).", "HSE06 single point (56 atoms, 6 k-points, cell with vacuum): 1.9 h on 16 vCPUs (AMD EPYC).", "HSE06 single point, 2 runs (112 atoms, 4 k-points, cell with vacuum): 2.5 to 3.3 h each on 32 vCPUs (Intel Xeon).", "Together these used 238 vCPU-hours.", "These runs were for 3 cuts of its faces together."]}}